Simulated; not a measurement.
{"formula": "Li3NbO4", "space_group": "P2/c", "property": "point defect", "of": {"defect": "Li on Nb's site"}, "method": {"name": "HSE06 supercell at one k-point, with the atoms held where r²SCAN left them after a search in PBEsol, and corrected for its size", "program": "VASP 6.6.1, with our DFT code for the band gap and the permittivities, and pydefect 0.10.1 for the correction"}, "notes": ["Charges from +4 to −4 were calculated, in a supercell of 96 atoms whose images lie 9.8 Å apart. There, at one mean-value k-point, away from Γ, VASP relaxed 36 defect structures with PBEsol, and then, with r²SCAN, the best at each charge that the defect held. A relaxation stops, often at its first step in the second functional, once it is predicted to gain under 4 meV more in the first or 8 meV in the second, and that gain is counted. One that runs out of steps may have up to 50 meV left. The size correction (after Kumagai and Oba) uses a static permittivity of 15 to 29 by axis.", "In such a compound of Nb, HSE06's gap may be too wide as well as too narrow, and the levels' depths err with it.", "The remaining notes are on the crystal's structure and ground state.", "In a wide-gap oxide of Ti, V, Nb, Ta, Mo or W, the gap in r²SCAN is typically 0 to 15% below the measured edge of absorption, by our tests."], "caution": "Some of these results are doubtful; see the notes after them.", "structure": {"cell": {"a": 5.11, "b": 6.009, "c": 5.109, "beta": 108.78}, "sites": [["Li", "2e", 0, 0.0884, 0.25], ["Li", "2e", 0, 0.6283, 0.25], ["Li", "2f", 0.5, 0.8713, 0.25], ["Nb", "2f", 0.5, 0.3416, 0.25], ["O", "4g", 0.257, 0.136, 0.0172], ["O", "4g", 0.2749, 0.3901, 0.4976]], "relaxed_in": "r²SCAN", "starting_structure": "a calculated one from the Open Quantum Materials Database"}, "values": {"host_band_gap_eV": 5.48, "stable_charges": [2, 0, -1, -2, -4], "further_charges_may_be_stable": true, "transition_levels": [{"charges": "+2/0", "above_valence_band_eV": 1.08, "below_conduction_band_eV": 4.4}, {"charges": "0/-1", "above_valence_band_eV": 1.88, "below_conduction_band_eV": 3.6}, {"charges": "-1/-2", "above_valence_band_eV": 2.26, "below_conduction_band_eV": 3.22}, {"charges": "-2/-4", "above_valence_band_eV": 2.98, "below_conduction_band_eV": 2.5}]}, "ground_state": {"method": "r²SCAN", "program": "our DFT code", "energy_above_hull_meV_per_atom": 6, "magnetic_order": "none"}, "notes_on_the_results": {"notes": ["VASP then ran HSE06 on eight of the defect's structures and on the perfect cell, with the atoms held. Those are the states that were stable in r²SCAN or might become so, and the hybrid hasn't tested any other charge. The valence-band top is the perfect cell's highest level, moved by r²SCAN's step from its k-point to the true top, and the gap of 5.5 eV is HSE06's by our DFT code.", "As the Fermi level rises through the gap, the defect's charge goes from +2 to 0, then −1, then −2, then −4. (+2/0) lies 1.08 eV above the valence-band top and 4.40 eV below the conduction-band bottom. It takes more than one electron at once, but there the charge +1 lies 0.10 eV higher, so near that a negative U isn't shown. (0/−1) lies 1.88 eV above the valence-band top and 3.60 eV below the conduction-band bottom. (−1/−2) lies 2.26 eV above the valence-band top and 3.22 eV below the conduction-band bottom. (−2/−4) lies 2.98 eV above the valence-band top and 2.50 eV below the conduction-band bottom. It takes more than one electron at once (negative U), and there the charge −3 lies 0.14 eV higher.", "Counting from the valence-band top, the study from r²SCAN's energies, in the same gap, has (+3/+2) at 0.28 eV; (+2/+1) at 0.95 eV; (+1/0) at 1.15 eV; (0/−1) at 1.80 eV; (−1/−2) at 2.17 eV; (−2/−3) at 2.80 eV; (−3/−4) at 3.07 eV.", "At a charge of −4, it has 4 O at 1.94 to 2.15 Å, where Nb had 6 O at 1.88 to 2.15 Å (of which 2 O are now 2.37 Å away). At a charge of −2, it has 6 O at 1.88 to 2.18 Å, where Nb had 6 O at 1.88 to 2.15 Å, and lies 0.4 Å off the site, and two O have formed a bond of 1.56 Å. At a charge of −1, with one unpaired electron and 90% of the atoms' spin on two O, it has 5 O at 1.83 to 2.12 Å, where Nb had 6 O at 1.88 to 2.15 Å (of which 1 O is now 2.39 Å away), and lies 0.6 Å off the site, and one O atom has moved 1.5 Å off its site, and two O have formed a bond of 1.35 Å. At a charge of 0, it has 4 O at 1.78 to 1.89 Å, where Nb had 6 O at 1.88 to 2.15 Å (of which 2 O are now 2.28 to 2.37 Å away), and lies 0.8 Å off the site, and one O atom has moved 1.5 Å off its site, and two O have formed a bond of 1.47 Å. At a charge of +2, it has 6 O at 1.80 to 1.96 Å, where Nb had 6 O at 1.88 to 2.15 Å, and lies 0.9 Å off the site, and 2 O atoms have moved 1.1 Å towards the defect's site, and two O have formed a bond of 1.40 Å.", "At a charge of +1, HSE06 leaves a force of 1.2 eV/Å, net of any in the perfect cell, on an atom of a localised state that misses being stable by 0.10 eV, so that state might gain up to some tenths of an eV by relaxing.", "This Li has no valence electron left to give once the defect's charge is −4, so at −2, 0 and +2 the further holes are on the host's atoms. Only the nearest neighbours are listed, so longer bonds may be left out.", "The remaining notes are on the crystal's structure and ground state.", "The crystal lies 6 meV per atom above another structure of this formula, a measured one (COD 2009724) in space group I-43m."], "on_the_method": {"known_error": "This sort of defect wasn't checked systematically, but donors' levels deeper than 0.1 eV were 0.3 eV from measured ones on average, and anion vacancies' 0.5 eV."}}, "run_times": {"this_property": ["Our DFT code, r²SCAN single point (16 atoms, 60 k-points): 5 s on 4 vCPUs (Intel Xeon).", "Our DFT code, HSE06 single point with band energies (16 atoms, 45 k-points, bands at 6 k-points): 29 s on 16 vCPUs (AMD EPYC).", "Our DFT code, r²SCAN single point with band energies (16 atoms, 144 k-points, bands at 4 k-points): 9 s on 4 vCPUs (Intel Xeon).", "Our DFT code, r²SCAN DFPT Γ-point phonons, permittivity and Born charges with their ground state (16 atoms, 60 k-points, further k-points of its own for the field's response): 24 s on 16 vCPUs (AMD EPYC).", "pydefect, finite-size charge corrections, 45 runs: 2 to 5 s each on 4 vCPUs, summing to 1.9 min.", "Its runs, timed or not, include those on the perfect crystal, and the semilocal search for the defect's structures."]}}